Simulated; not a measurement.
{"material": "amorphous In₉₅Al₅ oxide", "nominal_atomic_percent": {"Al": 2.0, "In": 38.0, "O": 60.0}, "how_its_cells_were_made": "The learned potential PET-MAD-S 1.6 cooled 6 melts of about 100 atoms (starting temperature 3100 to 3600 K) at 69 to 80 K/ps, with its pressure corrected to DFT's, to 45% of their starting temperature, and then to 300 K in a few ps. VASP, in r²SCAN+rVV10 without spin, then relaxed each glass's atoms and volume at 0 K. Springs kept the hot anions from pairing. So fast a quench leaves more disorder than a real glass has, and the composition may really crystallise or unmix.", "cell": "Number 4 of 6. One cell's values scatter about the glass's.", "atoms_in_the_cell": {"Al": 2, "In": 38, "O": 60}, "structure": {"method": "A learned potential's quench, last relaxed in r²SCAN+rVV10 by our DFT code.", "cubic_cell_side_angstrom": 10.949, "positions_angstrom": {"Al": [[5.51, 7.08, 6.07], [0.1, 9.19, 5.02]], "In": [[0.59, 7.09, 2.61], [4.78, 10.94, 1.67], [3.36, 2.58, 0.11], [5.25, 8.63, 9.23], [9.63, 9.91, 2.27], [1.13, 8.8, 10.37], [3.43, 8.8, 3.78], [10.95, 6.68, 7.75], [5.21, 5.39, 3.49], [10.48, 10.78, 8.26], [7.84, 5.67, 7.97], [4.22, 2.18, 3.83], [1.57, 0.16, 1.84], [2.96, 8.96, 6.88], [10.45, 3.24, 8.09], [6.29, 10.05, 4.63], [1.37, 1.09, 5.59], [6.54, 0.74, 7.95], [2.43, 5.59, 5.55], [5.79, 5.19, 10.84], [8.19, 8.92, 7.22], [2.91, 0.08, 9.12], [10.29, 4.15, 5.16], [7.85, 2.88, 10.56], [3.25, 6.16, 8.69], [7.16, 3.58, 5.72], [6.41, 7.96, 1.54], [7.54, 10.74, 10.71], [3.1, 6.31, 0.77], [9.2, 0.6, 5.18], [7.19, 2.25, 2.73], [8.48, 5.31, 1.86], [8.94, 7.59, 10.33], [10.81, 1.99, 0.1], [0.12, 5.13, 10.79], [8.45, 7.01, 4.65], [4.01, 2.87, 7.32], [1.51, 3.81, 2.92]], "O": [[3.26, 1.89, 5.65], [10.13, 8.17, 3.84], [2.85, 8.93, 9.17], [4.89, 10.43, 8.25], [1.94, 7.02, 7.19], [3.57, 4.82, 7.13], [2.59, 7.65, 2.3], [0.16, 10.81, 4.33], [7.09, 6.67, 3.11], [9.42, 1.94, 9.43], [8.84, 4.01, 6.89], [4.42, 9.46, 5.47], [10.52, 1.47, 6.8], [5.35, 9.19, 2.82], [5.98, 3.56, 4.01], [4.61, 7.52, 7.5], [1.68, 2.37, 1.37], [1.61, 6.62, 10.1], [9.63, 3.79, 0.74], [0.52, 4.7, 6.86], [1.78, 10.71, 7.23], [8.01, 1.26, 1.14], [4.98, 6.19, 1.65], [3.77, 4.54, 10.53], [9.0, 5.13, 3.91], [6.89, 8.18, 5.62], [7.46, 10.83, 6.29], [10.04, 6.64, 1.1], [5.83, 0.84, 3.57], [7.32, 7.72, 8.75], [10.56, 0.71, 1.7], [7.4, 6.52, 0.34], [3.36, 4.19, 3.83], [0.57, 9.11, 1.42], [0.76, 0.06, 9.92], [8.49, 2.42, 4.47], [6.93, 4.36, 9.31], [0.8, 3.44, 9.73], [1.72, 8.57, 5.06], [5.78, 9.57, 0.17], [4.57, 6.91, 10.15], [3.14, 0.19, 0.32], [9.69, 5.76, 9.2], [6.94, 3.92, 1.33], [1.42, 5.28, 1.51], [8.38, 9.09, 0.8], [10.05, 9.61, 6.44], [4.65, 2.14, 1.7], [8.37, 10.4, 8.78], [5.95, 2.41, 6.88], [6.56, 5.62, 6.22], [8.27, 10.28, 3.75], [6.46, 1.42, 9.88], [0.86, 5.58, 4.19], [3.35, 2.06, 9.04], [0.61, 2.7, 4.41], [3.1, 10.95, 3.19], [4.26, 6.7, 4.83], [9.17, 6.97, 6.66], [10.46, 8.45, 9.06]]}}, "density": {"method": "The volume that VASP's r²SCAN+rVV10 gave after the learned potential's quench.", "known_error": "It was 4% from the measured density (root mean square) in 45 oxide glasses and dense films.", "g_per_cm3": 6.8}, "thermal_conductivity": {"method": "Calculated by the harmonic theory of Allen and Feldman, in r²SCAN+rVV10 without spin, by our plane-wave PAW DFT code. That relaxed the cell's atoms again at its volume, to 0.003 eV/Å, and found its force constants by perturbation theory, at 500 eV and Γ. They were interpolated to 4×4×4 wavevectors, with the long-ranged forces of the Born charges. A mode's diffusivity sums its couplings to the others by the heat flux, and we gave that sum's delta function a Gaussian's standard deviation of 1 meV, which is four spacings of the lower half of the modes. The modes have Bose–Einstein statistics, and the structure is frozen at every temperature. Anharmonicity, the long free paths of sound waves, any electrons' heat and a film's interfaces are left out.", "known_error": "It usually reads low, and it failed its check on films. For about 55 bulk oxide glasses at room temperature, it gave a median 0.8 of the measured value, and 0.65 to 1.1 for eight in ten. About a quarter of those were measured as diffusivities, which we multiplied by our own heat capacities. For 19 oxide and nitride films the median was 0.8 too, but that range was 0.5 to 1.6, and it predicted the changes between one laboratory's films no better than assuming none. In–Zn and In–Ga–Zn oxides read 0.45 to 0.75, and no oxide of Hf or Zr could be checked. Other temperatures are nearly unchecked, and the cold values can be much lower still, as Si₃N₄'s was at 100 K.", "at_300_k_w_per_m_k": 0.79, "along_x_y_and_z_at_300_k_w_per_m_k": [0.767, 0.763, 0.841], "by_temperature_w_per_m_k": {"100 K": 0.446, "150 K": 0.587, "200 K": 0.683, "250 K": 0.747, "300 K": 0.79, "400 K": 0.842, "500 K": 0.869, "600 K": 0.885}}, "dielectric_response": {"method": "Perturbation theory in r²SCAN+rVV10 by our DFT code, on a shifted 2×2×2 mesh, with the ions' part from the harmonic modes at Γ. One soft mode can dominate that part in a cell.", "known_error": "These weren't themselves checked against measurements. In 356 oxide cells both constants were a median 2% above those of a method in VASP, whose static constant erred by about 25% against measured oxides. That one was 1.6 to 1.8 times too high for five of nine films with much La or Zr, and only 0.4 to 0.6 of the four highest measured constants, those of Nb₂O₅, SrTa₂O₆, LaLuO₃ and a bismuth borate.", "electronic_dielectric_constant": 4.45, "static_dielectric_constant": 15.0, "mean_born_charges_e": {"Al": 2.79, "In": 3.26, "O": -2.16}}, "run_times": ["r²SCAN+rVV10 relaxation, perturbation theory with a field and Allen–Feldman sums in our DFT code (100 atoms): 604 s on 16 vCPUs (AMD EPYC)."]}